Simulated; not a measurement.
{"formula": "NaMn(SeO4)2", "space_group": "C2/m", "property": "Bader charges", "method": {"name": "r²SCAN, with Bader's analysis of the density", "program": "our DFT code", "known_error": "In our tests on over 100 crystals, our DFT code's and VASP's mean charges of an element differed by 0.01 e in the median, and by about 0.3 e at most, in perchlorates, where our DFT code's match a calculation with all the electrons."}, "notes": ["Sites are numbered by element in the order of the structure's list, and are given only where an element's atoms differ by 0.05 e or more.", "A Bader charge is not an oxidation state: in a salt it's usually smaller, and in an alloy it also counts how the atoms share the space.", "Our own script averages the atoms' charges, and gives any maximum of the density on a bond between two like atoms of a non-metal or metalloid to those atoms.", "The remaining notes are on the crystal's structure and ground state.", "r²SCAN can choose the wrong magnetic order, or give one to a crystal that really has none."], "caution": "The crystal's structure or ground state is in some doubt; see the notes after the results.", "values": {"mean_charges_e": {"Na": 0.91, "Mn": 1.93, "Se": 2.99, "O": -1.1}, "charges_of_unlike_sites_e": {"O1": -1.08, "O2": -1.07, "O3": -1.13}, "mean_basin_volumes_Å3": {"Na": 8.9, "Mn": 7.8, "Se": 8.3, "O": 15.4}}, "structure": {"cell": {"a": 7.973, "b": 5.529, "c": 7.171, "beta": 94.07}, "sites": [["Na", "2a", 0, 0, 0], ["Mn", "2c", 0, 0, 0.5], ["Se", "4i", 0.3683, 0, 0.7292], ["O", "4i", 0.2345, 0, 0.5375], ["O", "4i", 0.2853, 0, 0.9267], ["O", "8j", 0.0137, 0.2556, 0.2893]], "relaxed_in": "r²SCAN", "starting_structure": "a calculated one, made by putting other elements into a structure from the Materials Project or the Crystallography Open Database and relaxing it with the learned potential PET-OMat"}, "ground_state": {"method": "r²SCAN", "program": "our DFT code", "energy_above_hull_meV_per_atom": 54, "magnetic_order": "antiferromagnetic"}, "notes_on_the_results": {"notes": ["The remaining notes are on the crystal's structure and ground state.", "Without a U, the gap in r²SCAN of a compound with moments on an open d shell can be several times too narrow."]}, "run_times": {"this_property": ["Our DFT code, r²SCAN single point with Bader charges (24 atoms, 128 k-points, spin-polarised): 22 s on 16 vCPUs (AMD EPYC)."]}}